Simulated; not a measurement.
{"formula": "CsTi3O(PO4)(P2O7)2", "space_group": "Cm", "property": "large polarons", "method": {"name": "r²SCAN, by Fröhlich's model and Feynman's solution of it, from the band masses, the Born charges and the vibrations at Γ", "program": "dft", "known_error": "In our tests on six simple semiconductors and halides, the electrons' coupling lay within 20% of the value that follows from measurements in five (listed by Devreese, arXiv:cond-mat/0004497) and was half of it in CuCl (whose measured phonon we took from memory), and holes, edges of d or f bands and compounds of Pb, Bi or Po weren't tested."}, "notes": ["Masses are in electron masses, at the polar phonons' energy from each band edge, and α is the Fröhlich coupling. The model leaves out short-range forces, which can trap a carrier whatever its α.", "Here k is in the reciprocal vectors of the cell that is given.", "The remaining notes are on the crystal's structure and ground state.", "In a wide-gap oxide of Ti, V, Nb, Ta, Mo or W, the gap in r²SCAN is typically 0 to 15% below the measured edge of absorption, by our tests."], "values": {"electron_frohlich_coupling": 11.6, "electron_polaron_binding_meV": null, "electron_polaron_mass_m_e": null, "hole_frohlich_coupling": 8.25, "hole_polaron_binding_meV": null, "hole_polaron_mass_m_e": null, "mean_longitudinal_polar_phonon_meV": 74}, "structure": {"cell": {"a": 9.378, "b": 14.194, "c": 6.338, "beta": 105.8}, "sites": [["Cs", "2a", -0.0006, 0, 0.002], ["Ti", "2a", 0.3319, 0, 0.6798], ["Ti", "4b", 0.2309, 0.3769, 0.3431], ["P", "2a", 0.4283, 0, 0.221], ["P", "4b", 0.0975, 0.185, 0.5246], ["P", "4b", 0.1338, 0.3537, 0.794], ["O", "2a", 0.3251, 0, 0.3718], ["O", "2a", 0.3287, 0, 0.9845], ["O", "2a", 0.7829, 0, 0.3394], ["O", "4b", 0.024, 0.4109, 0.2623], ["O", "4b", 0.0965, 0.2454, 0.7384], ["O", "4b", 0.1717, 0.2408, 0.3825], ["O", "4b", 0.1792, 0.0954, 0.6191], ["O", "4b", 0.2177, 0.3558, 0.0341], ["O", "4b", 0.2345, 0.3878, 0.6584], ["O", "4b", 0.4374, 0.3374, 0.4119], ["O", "4b", 0.4864, 0.0955, 0.7432]], "relaxed_in": "r²SCAN", "starting_structure": "a calculated one from the Materials Project"}, "ground_state": {"method": "r²SCAN", "program": "dft", "energy_above_hull_meV_per_atom": 0, "magnetic_order": "none"}, "notes_on_the_results": {"notes": ["ε∞ is 3.20 and ε₀ is 11.7, and 1/ε∞ − 1/ε₀, as a mean over directions, is 0.226. The longitudinal polar modes that screen most lie between 41 and 152 meV. One mean stands for them only roughly.", "Electrons, at a point near k = (0.4, 0, 0.24): the conductivity mass is 17, and α uses ⟨√m⟩² = 12. Summed over the polar modes, α is 11.62, and with a mean phonon of 74 meV the length √(ħ/2mω) is 2.0 Å. The polaron is bound by 1270 meV, and its mass is 5100. With the band's anisotropy, the coupling adds to the polaron's mass, to first order, as α = 13.35 would in a round band. By direction and band, the masses run from about 6.1 to 50 or more, so one mass stands for them only roughly. The polaron's binding and mass count as no value, since so strongly coupled a carrier may well trap itself and hop, which a large polaron's model doesn't describe. Many carriers would lie further from the edge than the band was followed, so the conductivity mass and the polaron's mass are rough.", "Holes, at a point near k = (0.51, 0.03, −0.03): the conductivity mass is 5.4, and α uses ⟨√m⟩² = 6.3. Summed over the polar modes, α is 8.25, and with a mean phonon of 75 meV the length √(ħ/2mω) is 2.8 Å. The polaron is bound by 756 meV, and its mass is 390. With the band's anisotropy, the coupling adds to the polaron's mass, to first order, as α = 11.77 would in a round band. By direction and band, the masses run from about 2.0 to 34 or more, so one mass stands for them only roughly. The polaron's binding and mass count as no value, since so strongly coupled a carrier may well trap itself and hop, which a large polaron's model doesn't describe.", "Each band within 0.12 eV of an edge is calculated out to 0.4 Å⁻¹ from it, and interpolated smoothly between the calculated directions. The conductivity mass is from the carriers' mean squared speed in those bands, by Boltzmann's weights. Their kT is set to two fifths of the phonons' energy, so that a parabolic band's current would be carried at that energy.", "For the coupling and the range of masses, a band is taken as a parabola in each direction, which understates α and the polaron's mass where it flattens further out. Where it doesn't reach the phonons' energy, the parabola is fitted where it comes nearest to that, and is rough. In the coupling, a split-off band counts by its Boltzmann factor at 300 K, or is left out if it's over 0.04 eV away and flat in some direction. A polaron's mass is the conductivity mass times the factor that Feynman's whole solution gives for the ellipsoid that best fits its band."]}, "run_times": {"this_property": ["r²SCAN DFPT Γ-point phonons, permittivity and Born charges with their ground state (28 atoms, 24 k-points, further k-points of its own for the field's response): 1.7 min on 16 vCPUs (AMD EPYC).", "r²SCAN single point with band energies, 2 runs (28 atoms, 24 k-points): 49 s (bands at 197 k-points) and 60 s (bands at 393 k-points) on 16 vCPUs (AMD EPYC).", "r²SCAN single point with band energies, 2 runs (28 atoms, 24 k-points, bands at 1 k-point): 16 to 19 s each on 4 vCPUs (Intel Xeon).", "Together these used 59 vCPU-minutes."]}}